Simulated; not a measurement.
{"formula": "Co3Rh2Ir4", "space_group": "C2/m", "property": "Bader charges", "method": {"name": "r²SCAN, with Bader's analysis of the density", "program": "our DFT code", "known_error": "In our tests on over 100 crystals, our DFT code's and VASP's mean charges of an element differed by 0.01 e in the median, and by about 0.3 e at most, in perchlorates, where our DFT code's match a calculation with all the electrons."}, "notes": ["Sites are numbered by element in the order of the structure's list, and are given only where an element's atoms differ by 0.05 e or more.", "A Bader charge is not an oxidation state: in a salt it's usually smaller, and in an alloy it also counts how the atoms share the space.", "Our own script averages the atoms' charges, and gives any maximum of the density on a bond between two like atoms of a non-metal or metalloid to those atoms.", "Electrons between the atoms, as in an electride, count as an atom's unless the density has a maximum there.", "The values leave out spin–orbit coupling.", "The remaining notes are on the crystal's structure and ground state.", "r²SCAN puts the magnetic metals Cr, Fe and Co too low in energy beside many of their compounds, so one that has been made can seem unstable, most of all where that element is among its competing phases.", "r²SCAN can give a metal moments that are too large, or that the real one lacks, and can choose the wrong order."], "structure": {"cell": {"a": 8.794, "b": 2.678, "c": 10.903, "beta": 112.82}, "sites": [["Co", "2a", 0, 0, 0], ["Co", "4i", 0.1198, 0, 0.4484], ["Rh", "4i", 0.4374, 0, 0.7741], ["Ir", "4i", 0.2222, 0, 0.8894], ["Ir", "4i", 0.3445, 0, 0.3427]], "relaxed_in": "r²SCAN", "starting_structure": "a calculated one from the Alexandria database"}, "values": {"mean_charges_e": {"Co": 0.43, "Rh": -0.04, "Ir": -0.3}, "charges_of_unlike_sites_e": {"Co1": 0.5, "Co2": 0.39, "Ir1": -0.22, "Ir2": -0.38}, "mean_basin_volumes_Å3": {"Co": 10.0, "Rh": 13.6, "Ir": 15.3}}, "ground_state": {"method": "r²SCAN", "program": "our DFT code", "energy_above_hull_meV_per_atom": 42, "magnetic_order": "ferromagnetic"}, "run_times": {"this_property": ["Our DFT code, r²SCAN single point with Bader charges (9 atoms, 960 k-points, spin-polarised): 88 s on 16 vCPUs (AMD EPYC)."]}}